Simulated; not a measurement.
{"formula": "Ac3PuO7", "space_group": "Cmcm", "property": "magnetic ground state among collinear orders", "method": {"name": "r²SCAN+U (U = 1 eV on Pu)", "program": "dft", "known_error": "Our tests don't give its error for the magnetic order of a compound of Np or Pu, and it can choose the wrong order, or give one to a crystal that really has none."}, "notes": ["The moments are spins alone, and a site's is that within a sphere whose radius is about 0.4 of its atom's shortest bond.", "A label such as O2 counts that element's sites, in the structure's order.", "The values with spin–orbit coupling rest on a further run, with no atom moved and the spins started along c. All the others leave it out. A small change in an actinide's spin doesn't show that the coupling matters little.", "The moments on plutonium are the spins alone, without the orbital moment, which opposes the spin and is usually as large or larger. The real moments on plutonium, and their order, may be quite different, or they may vanish."], "caution": "Some of these results are doubtful; see the notes after them.", "structure": {"cell": {"a": 8.082, "b": 11.555, "c": 8.252}, "sites": [["Ac", "4a", 0, 0, 0], ["Ac", "8g", 0.2348, 0.265, 0.25], ["Pu", "4b", 0, 0.5, 0], ["O", "4c", 0, 0.1328, 0.25], ["O", "4c", 0, 0.4303, 0.25], ["O", "4c", 0, 0.871, 0.25], ["O", "16h", 0.1959, 0.3787, 0.5261]], "relaxed_in": "r²SCAN+U (U = 1 eV on Pu)", "starting_structure": "a calculated one from the Alexandria database"}, "values": {"magnetic_order": "ferromagnetic", "kind_of_order_is_decided_in_this_method": false, "net_moment_μB_per_formula_unit": 3.0, "magnetisation_T": 0.18, "site_moments_μB": {"Pu": 2.79, "O2": -0.04, "O4": -0.05}, "with_spin_orbit": {"sizes_of_spin_moments_μB": {"Pu": 2.61}, "net_spin_moment_μB_per_formula_unit": 2.84}, "without_it_on_the_same_k_points": {"sizes_of_spin_moments_μB": {"Pu": 2.79}, "net_spin_moment_μB_per_formula_unit": 3.0}, "list_of_orders": [{"order": "parallel spins", "energy_meV_per_magnetic_atom": 0}, {"order": "spins opposed in none of the Pu–Pu pairs at 4.13 Å and half at 7.05 Å", "energy_meV_per_magnetic_atom": 0.1}, {"order": "spins opposed in none of the Pu–Pu pairs at 4.13 Å and all at 7.05 Å", "energy_meV_per_magnetic_atom": 0.3}, {"order": "spins opposed in half of the Pu–Pu pairs at 4.13 Å and none at 7.05 Å", "energy_meV_per_magnetic_atom": 3.9}, {"order": "spins opposed in all of the Pu–Pu pairs at 4.13 Å and all at 7.05 Å", "energy_meV_per_magnetic_atom": 7.8}]}, "ground_state": {"method": "r²SCAN+U", "program": "dft", "energy_above_hull_meV_per_atom": 0}, "notes_on_the_results": {"notes": ["By their coarse meshes of k-points, the list's energies can be several meV off.", "The magnetic order is undecided, since the lowest states are too close to rank with confidence. One of them has opposed spins and no net moment, and the values are for another.", "This is the lowest state found from ten collinear starts. The list's distances and energies, per Pu, are from rougher runs with fewer k-points, on the structure relaxed from parallel spins. With the full k-points, and relaxed only where that promised a gain, the best other state lies 0.4 meV per Pu higher. The gap depends on the order: in r²SCAN+U and on the same k-points, another state, with opposed spins and no net moment, has a gap that is 0.08 eV wider. The list leaves out further states, from +4.1 up.", "The electrons with a U may settle in several states, and this is the lowest that a search found in this cell. The orbitals with a U have less symmetry than the starting structure, and the atoms were free to follow. A run that starts from free atoms' orbitals, with high parallel spins, ends instead in another insulating state. That lies 9 meV per atom above the lowest state that a search of the orbitals finds, with both on a starting guess that a learned potential had relaxed and DFT hadn't."]}}